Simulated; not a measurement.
{"formula": "TiCuSn", "space_group": "P6_3/mmc", "property": "optical response and colour of a metal", "method": {"name": "r²SCAN", "program": "dft", "known_error": "In our tests on 21 metals, its reflectance near 633 nm missed the measured one by 4 percentage points in the median, but by 19 to 28 in copper, TiN and AuAl₂, and in an earlier test by 38 in VN."}, "notes": ["The spectrum is that of independent particles, without local fields or spin–orbit coupling. The free electrons' damping isn't calculated, but taken as 0.1 eV. The transitions between bands are smeared by 0.1 eV, and their lifetimes, which would smooth peaks and dips, are left out.", "A reflectance is a flat surface's at normal incidence, and the colour is that of its mirror reflection in daylight. They and ε are means over polarisations. The film is free-standing and has that mean ε, and the sunlight is AM1.5G. The sphere is far smaller than the wavelength, and a value for a range is a mean over photon energy. The dip is the lowest clear local minimum from 390 to 750 nm, and its place is only rough.", "r²SCAN puts the filled d bands of Cu too high, so any transitions from them begin too low, in a true metal by some tenths of an eV. These are the figures of the magnetic order that is given, and can change much with that order. The plasma energy and colour can be far off if the moments are false.", "The lowest plasmon is taken as the first energy at which ε₁ rises through zero with an ε₂ under 2, or under 5 if that zero is sharp. The strongest peak of energy loss can lie far higher. Over 8 eV ε₁ often grazes zero, so the plasmon can be many eV wide, and another zero could have counted. Its energy hasn't been tested against measurement."], "caution": "The crystal's structure or ground state is in some doubt; see the notes after the results.", "values": {"unscreened_plasma_energy_of_free_electrons_eV": 2.26, "least_unscreened_plasma_energy_over_polarisations_eV": 1.52, "polarisation_of_plasmon_and_onset": "along c", "lowest_plasmon_eV": 15.31, "interband_onset_eV": null, "reflectance_percent": {"450 nm": 45, "550 nm": 41, "633 nm": 44, "650 nm": 44}, "permittivity_at_633_nm": {"ε1": 5.7, "ε2": 15}, "dip_in_reflectance": {"wavelength_nm": 530, "reflectance_percent": 41}, "interband_ε2": {"0.5 eV": 42, "0.75 eV": 42, "1 eV": 32, "1.25 eV": 25, "1.5 eV": 19, "2 eV": 14, "3 eV": 16, "5 eV": 14}, "colour_CIELAB": {"L*": 71, "a*": 3, "b*": -3, "C*": 4}, "sunlight_absorbed_by_an_opaque_piece_percent": 50, "daylight_through_a_10_nm_film_percent": 32, "width_of_hyperbolic_range_eV": 0.0, "absorption_of_a_small_sphere_in_water_um2_per_um3": {"400 to 700 nm": 12, "700 to 1350 nm": 6.0}, "mean_interband_ε2_from_800_to_2500_nm": 32}, "structure": {"cell": {"a": 4.397, "c": 5.96}, "sites": [["Ti", "2a", 0, 0, 0], ["Cu", "2c", "1/3", "2/3", 0.25], ["Sn", "2d", "1/3", "2/3", 0.75]], "relaxed_in": "r²SCAN", "starting_structure": "a calculated one from the Open Quantum Materials Database"}, "ground_state": {"method": "r²SCAN", "program": "dft", "energy_above_hull_meV_per_atom": 12, "magnetic_order": "antiferromagnetic", "kind_of_order_is_decided_in_this_method": false}, "notes_on_the_results": {"notes": ["The free electrons' plasma energy is 2.26 eV (1.5 across c and 3.3 along c). The plasmon is given for light polarised along c, where the crystal conducts best. That polarisation's ε₁ first rises through zero at 1.44 eV, but with an ε₂ of 18 that is too damped to count as a plasmon. The lowest zero that is sharp, or has little loss, is the plasmon at 15.31 eV.", "Up to 8 eV, the mean ε₂ of the transitions between bands has local peaks of 18 at 3.4 eV and 21 at 4.5 eV. For light polarised along c, the ε₂ of the transitions between bands is already over 1 at 0.3 eV, the lowest energy that is looked at, so no onset is given. A clear window, in which it stays under 1 just above the plasmon, is looked for only where the plasmon lies under 5 eV.", "At 633 nm, depending on the polarisation, it reflects 43% across c and 46% along c, a contrast of 4 points by the unrounded values.", "The absorption of a small sphere of it in water has no strong, clear peak between 0.5 and 5 eV, but rises to 39 μm² per μm³ by 5 eV. The sphere's plasmon needs ε₁ near −3.5 and a small ε₂.", "From 0.3 eV, the lowest energy that is looked at, to 1.44 eV, ε₁ is negative for one polarisation and positive for another, and that is the widest of several such stretches. But to count as hyperbolic it has to be larger in size than ε₂ in both, and no such range is 0.05 eV wide. Within that stretch it comes nearest at 0.47 eV, where ε is 28 + 45i across c and −34 + 52i along c.", "The remaining notes are on the crystal's structure and ground state.", "The crystal's relaxation began in space group Pnma with 12 atoms in the primitive cell, and ended within 0.03 Å of the higher symmetry of space group P6_3/mmc.", "The magnetic order is undecided, since the lowest states are too close to rank with confidence. Only some starts reach its moments, and DFT often gives such a metal moments that the real one lacks, so this one's may not be real."]}, "run_times": {"this_property": ["r²SCAN single point with independent-particle optics (12 atoms, 450 k-points, 225-point k-mesh for the optics, 172 bands, k·p interpolation between the k-points, spin-polarised): 77 s on 16 vCPUs (AMD EPYC)."]}}